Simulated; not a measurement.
{"formula": "Cr3Sb(PO4)4", "space_group": "Pm", "property": "magnetic ground state among collinear orders", "method": {"name": "r²SCAN+U (U = 1 eV on Cr)", "program": "dft", "known_error": "On oxides and halides with a U in our tests, it told rightly whether a magnet has a net moment or is an antiferromagnet in 158 of 184, missed measured ordered moments by 0.3 μB on average, and gave an order to 10 of 11 that really have none. Its competing phases and elements may have used any of our builds. Put on one zero, their energies agreed within 0.13 meV per atom in nine of ten, but about one magnetic run in fifty ended in another state."}, "notes": ["The moments are spins alone, and a site's is that within a sphere whose radius is about 0.4 of its atom's shortest bond.", "A label such as Cr1 counts that element's sites, in the structure's order.", "The values with spin–orbit coupling rest on a further run, with no atom moved and the spins started along c. All the others leave it out.", "In our tests on oxides, the gap in r²SCAN with a U missed measured ones by 0.5 eV on average, and was about as often too wide as too narrow."], "caution": "Some of these results are doubtful; see the notes after them.", "values": {"magnetic_order": "ferromagnetic", "kind_of_order_is_decided_in_this_method": false, "net_moment_μB_per_formula_unit": 9.0, "magnetisation_T": 0.38, "site_moments_μB": {"Cr1": 2.42, "Cr2": 2.44, "Cr3": 2.41}, "with_spin_orbit": {"sizes_of_spin_moments_μB": {"Cr": 2.42}, "net_spin_moment_μB_per_formula_unit": 9.0}, "without_it_on_the_same_k_points": {"sizes_of_spin_moments_μB": {"Cr": 2.42}, "net_spin_moment_μB_per_formula_unit": 9.0}, "list_of_orders": [{"order": "spins opposed in half of the Cr1–Cr3 pairs at 3.74 Å, half at 3.79 Å, none of the Cr1–Cr2 pairs at 5.11 Å and none at 5.48 Å", "energy_meV_per_magnetic_atom": -0.3}, {"order": "parallel spins", "energy_meV_per_magnetic_atom": 0}, {"order": "spins opposed in half of the Cr1–Cr3 pairs at 3.74 Å, half at 3.79 Å, none of the Cr1–Cr2 pairs at 5.11 Å and all at 5.48 Å", "energy_meV_per_magnetic_atom": 0.0}, {"order": "spins opposed in all of the Cr1–Cr3 pairs at 3.74 Å, all at 3.79 Å, none of the Cr1–Cr2 pairs at 5.11 Å and none at 5.48 Å", "energy_meV_per_magnetic_atom": 0.2}]}, "structure": {"cell": {"a": 4.802, "b": 5.753, "c": 9.992, "beta": 90.65}, "sites": [["Cr", "1a", 0, 0, 0], ["Cr", "1a", 0.3673, 0, 0.4823], ["Cr", "1b", 0.508, 0.5, 0.0367], ["Sb", "1b", 0.8766, 0.5, 0.5391], ["P", "1a", 0.5616, 0, 0.1764], ["P", "1a", 0.7846, 0, 0.6743], ["P", "1b", 0.0702, 0.5, 0.8678], ["P", "1b", 0.3295, 0.5, 0.3355], ["O", "1a", 0.0783, 0, 0.6204], ["O", "1a", 0.2498, 0, 0.1517], ["O", "1a", 0.6214, 0, 0.326], ["O", "1a", 0.7806, 0, 0.8248], ["O", "1b", 0.1538, 0.5, 0.7245], ["O", "1b", 0.2647, 0.5, 0.1878], ["O", "1b", 0.6419, 0.5, 0.3604], ["O", "1b", 0.7575, 0.5, 0.8859], ["O", "2c", 0.2153, 0.2901, 0.9437], ["O", "2c", 0.1904, 0.2873, 0.4061], ["O", "2c", 0.609, 0.2021, 0.6062], ["O", "2c", 0.7133, 0.2059, 0.101]], "relaxed_in": "r²SCAN+U (U = 1 eV on Cr)", "starting_structure": "a calculated one from the Materials Project"}, "ground_state": {"method": "r²SCAN+U", "program": "dft", "energy_above_hull_meV_per_atom": 91}, "notes_on_the_results": {"notes": ["By their coarse meshes of k-points, the list's energies can be several meV off.", "The lowest orders that were compared lie within 1 meV per magnetic atom of each other, so in this method the crystal would order only below about 10 K, if at all, unless other pairs of spins couple more strongly.", "The magnetic order is undecided, since the lowest states are too close to rank with confidence. One of them has opposed spins and no net moment, and the values are for another.", "No state is clearly lower than this one, of those found from 25 collinear starts. The list's distances and energies, per Cr, are from rougher runs with fewer k-points, on the structure relaxed from parallel spins. With the full k-points, and relaxed only where that promised a gain, the best other state lies 0.3 meV per Cr lower. That is so slight that parallel spins are shown by convention. The gap depends on the order: in r²SCAN+U and on the same k-points, another state, with opposed spins and no net moment, has a gap that is 0.12 eV wider. In the rougher runs, an opposed order at +0.7 meV per Cr has a gap in r²SCAN+U that is 0.19 eV wider than parallel spins'. The list leaves out further states, from +0.1 up."]}}